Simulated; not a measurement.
{"formula": "HgTe", "space_group": "Pnma", "property": "band gap under pressure", "method": {"name": "r²SCAN+rVV10, from cells of slightly less and more volume with the shape and atoms relaxed, at 0 K", "program": "dft", "known_error": "In our tests of r²SCAN on nine mostly stiff crystals without moments, the gap's dE/d ln V was on average 1.0 eV from the measured one and its dE/dP 7 meV per GPa, though a soft crystal's error per GPa can be many times that."}, "notes": ["Its molecules, chains or layers are only weakly bound to one another, so the modulus, and any slope per GPa, is rough.", "The slopes leave out spin–orbit coupling, which can change them.", "The remaining notes are on the crystal's structure and ground state.", "With spin–orbit coupling a gap in r²SCAN+rVV10 is usually too narrow, so it needn't be nearer the real one than the gap without."], "caution": "Some of these results are doubtful; see the notes after them.", "structure": {"cell": {"a": 9.196, "b": 4.506, "c": 6.363}, "sites": [["Hg", "4c", 0.2028, 0.25, 0.0775], ["Te", "4c", 0.4152, 0.25, 0.7721]], "relaxed_in": "r²SCAN+rVV10", "starting_structure": "a calculated one from the Alexandria database"}, "values": {"gap_slope_with_pressure_meV_per_GPa": -118, "gap_slope_with_log_volume_eV": 2.38, "least_direct_gap_slope_with_log_volume_eV": -0.31, "hydrostatic_bulk_modulus_GPa": 20.2}, "measured": ["Measured on HgTe (zincblende, F-43m): bulk modulus 43 GPa.", "Measured on HgTe (F-43m): bulk modulus 47.59 GPa.", "Measured on HgTe (F-43m): bulk modulus 42.3 GPa.", "Measured on HgTe (zincblende, F-43m): pressure slope of the gap 85 meV/GPa (4 K, s-p gap of inverted band structure).", "Measured on HgTe (F-43m): pressure slope of the gap 120 meV/GPa (signed Gamma6-Gamma8 gap E0, inverted (negative)).", "Measured on HgTe (F-43m): pressure slope of the gap 80 meV/GPa (signed Gamma6-Gamma8 gap E0, inverted (negative))."], "ground_state": {"method": "r²SCAN+rVV10", "program": "dft", "energy_above_hull_meV_per_atom": 20, "band_gap_eV": 0.41, "band_gap_with_spin_orbit_eV": 0.3, "magnetic_order": "none"}, "notes_on_the_results": {"notes": ["With 2% less and more volume (steps of 0.02 in ln V), and the shape and atoms relaxed, the pressure changes by +0.43 and −0.38 GPa, which is a bulk modulus of 20.2 GPa. Each 1% of volume changes a by 0.57%, b by 0.04% and c by 0.38%.", "The r²SCAN+rVV10 gap changes by −45 meV when squeezed and by +50 meV when stretched, so dE/d ln V is 2.38 eV and dE/dP is −118.0 meV per GPa.", "The least direct gap changes by +8 meV when squeezed and by −5 meV when stretched, so its dE/d ln V is −0.31 eV and its dE/dP is 15.1 meV per GPa.", "A slope of under 1 eV in the volume is within the method's error, so even its sign is unsure.", "The remaining notes are on the crystal's structure and ground state.", "The crystal lies 20 meV per atom above another structure of this formula, a measured one (COD 1537778) in space group F-43m.", "In r²SCAN+rVV10, a gap as narrow as this crystal's is often half the real one, or less."]}, "run_times": {"this_property": ["r²SCAN+rVV10 relaxation in a fixed cell, 8 runs (8 atoms, 140 k-points): from 9 s (1 step) to 18 s (4 steps) on 16 vCPUs (Intel Xeon), summing to 1.7 min.", "r²SCAN+rVV10 single point with band energies, 3 runs (8 atoms, 96 k-points, bands at 38 k-points): 28 to 32 s each on 4 vCPUs (Intel Xeon), summing to 90 s.", "Together these used 33 vCPU-minutes."]}}